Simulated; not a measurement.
{"formula": "Zr6RuBi2", "space_group": "P-62m", "property": "plasma frequency and Fermi velocity", "method": {"name": "r²SCAN", "program": "The DFT code and BoltzTraP2 26.3.1", "known_error": "In our tests on 28 metals, its plasma frequencies missed the measured ones by 13% in the median and were mostly too high, most of all in the magnets Fe and FeSn, at 1.7 and 2.6 times the measured."}, "notes": ["BoltzTraP2 interpolated the bands from 247 irreducible k-points. The sums over the Fermi surface are at 300 K, without spin–orbit coupling. The plasma frequency is Drude's, unscreened. All electrons are taken to have one mean free path λ, which isn't calculated. Correlations that make electrons heavier are left out."], "values": {"plasma_frequency_eV": 2.93, "rms_fermi_velocity_1e5_m_per_s": 2.9, "resistivity_times_mean_free_path_1e-16_ohm_m2": 18.2, "lowest_plasma_frequency_eV": 1.83, "highest_plasma_frequency_eV": 4.36, "resistivity_times_mean_free_path_along_best_axis_1e-16_ohm_m2": 8.77, "resistivity_times_mean_free_path_along_worst_axis_1e-16_ohm_m2": 39.3}, "structure": {"cell": {"a": 7.986, "c": 3.68}, "sites": [["Zr", "3f", 0.3968, 0, 0], ["Zr", "3g", 0.7575, 0, 0.5], ["Ru", "1a", 0, 0, 0], ["Bi", "2d", "1/3", "2/3", 0.5]], "relaxed_in": "r²SCAN", "starting_structure": "a calculated one, made by putting other elements into a structure from the Materials Project or the Crystallography Open Database and relaxing it with the learned potential PET-OMat"}, "ground_state": {"method": "r²SCAN", "program": "dft", "energy_above_hull_meV_per_atom": 0, "magnetic_order": "none"}, "notes_on_the_results": {"notes": ["The plasma frequency is 1.83 eV in the ab plane and 4.36 along c, with a root mean square of 2.93. On their own k-mesh, these sums have 0.88 states per eV and atom at the Fermi level.", "The resistivity times λ is 39.3 × 10⁻¹⁶ Ω m² in the ab plane and 8.77 along c, with a harmonic mean of 18.2."]}, "run_times": {"this_property": ["r²SCAN single point with band energies (9 atoms, 275 k-points, bands at 49 k-points): 27 s on 4 vCPUs (AMD EPYC).", "r²SCAN single point with band energies, 4 runs (9 atoms, 275 k-points): from 16 s (bands at 120 k-points) to 31 s (bands at 320 k-points) on 16 vCPUs (AMD EPYC), summing to 95 s.", "BoltzTraP2, band interpolation and Boltzmann transport, 3 runs (9 atoms, 9 bands): from 3 s (49 irreducible k-points) to 5 s (247 irreducible k-points) on 4 vCPUs (AMD EPYC), summing to 13 s.", "Together these used 28 vCPU-minutes."]}}